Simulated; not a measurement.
{"property": "how strain changes a hop's barrier", "host": "4H-SiC", "formula": "SiC", "defect": "an interstitial H", "symbol": "H_i", "method": "Plane-wave PAW DFT, in a supercell of 160 sites with one k-point away from Γ, Gaussian smearing of 0.01 eV and no symmetry, at 0 K and without vibrations, dispersion or spin–orbit coupling. The starts are the lowest form and the highest saddle of the lowest path for long-range travel that a search with elastic bands had found in r²SCAN, without strain and with an older build. r²SCAN relaxed the atoms to 0.005 eV/Å without strain, and to 0.01 at each strain of the series. The saddle, to twice those forces, came from a minimum-mode search that tested its curvature and order once but not its ends, and was mostly followed by relaxations across that mode and our own Newton steps along it. HSE06 and PBEsol each moved the atoms again, without strain. Each method has its own lattice and elastic constants, and its cutoff's middle is 570 eV in r²SCAN, 510 eV in HSE06 and 510 eV in PBEsol. Each relaxed cell was searched for lower electronic states. A strained one starts from the unstrained structure and magnetic order, so another form may come lower under strain. Dipoles come from the stress less the perfect supercell's, averaged over the defect's own symmetry. Charged formation energies have Kumagai and Oba's correction, with r²SCAN's static permittivity and its slope in the strain. Their dipoles take the band edge's own slope, in place of the program's estimated offset. A barrier is a plain difference of energies.", "known_error": "This kind missed its check against measurements. The main methods missed five measured migration volumes, all small, by 93% of their mean size on average. Only one was in a host with a gap, germanium, where r²SCAN has the right sign but over twice the size. No saddle's anisotropy was checked. A migration volume can depend on the supercell's size, mostly in oxides and Ge. In r²SCAN a larger supercell changed 13 of 77 migration volumes by over 10% and 0.5 Å³, with a median of 19% among those. Ten of them were among the 32 in oxides, and two among the five in Ge.", "definitions": "Strain and stress are positive in tension. The conventional cell's a lies along x and its b in the plane of x and y, and tensors are listed as xx, yy, zz, yz, xz and xy. The elastic dipole is minus the formation energy's slope in the strain, with the atoms' chemical potentials fixed. The relaxation volume is that energy's slope in the pressure, where 1 Å³ is 6.24 meV/GPa. It's the crystal's change of volume at a fixed number of sites. An atom's listed neighbours are only its nearest, and may leave out bonds that are over about a tenth longer. A charged defect's values depend on where its electrons go, and have the Fermi level tied to the valence band's top unless they name the conduction band. Where a strain splits either edge, dipoles and slopes take its mean. The barrier is the saddle's energy over the lowest form's, which needn't lie beside it, and leaves out the defect's formation. The migration dipole is the saddle's less the mean over the lowest form's orientations, and a positive migration volume means that pressure raises the barrier. Under biaxial strain the crystal is a film on the named plane with a free face, and under uniaxial stress a bar along the named direction with free sides, both by linear elasticity. Slopes are for the printed orientation under each equivalent plane or direction. The series takes at each sign the one that lowers the energy most, as if the defect could turn, and does so for the form and the saddle separately, so it gives the easiest copy of this hop, which needn't be enough for long-range travel. The barrier's slopes hold only while a strain splits the lowest form's orientations by less than kT.", "notes": ["Another form lay within 0.15 eV of the lowest, and could fall below it under strain.", "This charge needn't be the stable one at a given Fermi level.", "Without strain, one such path runs only within one plane, or any equivalent one, and the search found none as low that spreads further.", "At a uniaxial strain of +1% in r²SCAN, the saddle may have changed its form, as an atom moved 0.32 Å."], "host_crystal": {"space_group": "P6_3mc", "a_b_c_Å": {"r²SCAN": [3.078, 3.078, 10.077], "HSE06": [3.073, 3.073, 10.056], "PBEsol": [3.078, 3.078, 10.075]}, "volume_per_atom_Å3": {"r²SCAN": 10.33, "HSE06": 10.28, "PBEsol": 10.33}, "bulk_modulus_GPa": {"r²SCAN": 227, "HSE06": 232, "PBEsol": 222}, "elastic_constants_in_r²SCAN_GPa": {"C11": 525, "C12": 108, "C13": 51, "C33": 573, "C44": 172, "C66": 208}, "band_gap_eV": {"r²SCAN": 2.61, "HSE06": 3.15, "PBEsol": 2.12}, "gap_under_pressure_meV_per_GPa": {"r²SCAN": 2.3, "HSE06": 2.3, "PBEsol": 1.1}}, "lowest_form": {"charge": -1, "net_spin_μB": 0, "structure_in_r²SCAN": {"point_group_within_0.1_Å": "3m", "in_words": "One H lies between the sites, with 4 Si at 1.79 to 1.81 Å.", "nearest_atoms_Å": ["H 0.00 0.00 0.00", "Si 0.00 0.00 1.79", "Si 0.00 1.71 -0.62", "Si -1.47 -0.85 -0.62", "Si 1.48 -0.85 -0.62"]}, "Bader_charges_and_volumes_in_r²SCAN": "H -0.75 e and 4.4 Å³; the perfect host's C -2.89 e and 16.5 Å³; the perfect host's Si +2.89 e and 4.2 Å³", "elastic_dipole_eV": {"r²SCAN": [2.0, 2.0, 6.9, 0.0, 0.0, 0.0], "HSE06": [2.2, 2.2, 7.0, 0.0, 0.0, 0.0], "PBEsol": [1.8, 1.8, 6.9, 0.0, 0.0, 0.0]}, "relaxation_volume_Å3": {"r²SCAN": 2.6, "HSE06": 2.6, "PBEsol": 2.5}, "relaxation_volume_with_the_Fermi_level_at_the_conduction_band_Å3": {"r²SCAN": 2.2, "HSE06": 2.3, "PBEsol": 2.3}}, "saddle": {"charge": -1, "net_spin_μB": 0, "structure_in_r²SCAN": {"point_group_within_0.1_Å": "m", "in_words": "One H lies between the sites, with 1 Si at 1.44 Å.", "nearest_atoms_Å": ["H 0.00 0.00 0.00", "Si -0.02 -0.13 1.44"]}, "Bader_charges_and_volumes_in_r²SCAN": "H -0.71 e and 4.1 Å³", "elastic_dipole_eV": {"r²SCAN": [6.7, 4.1, 11.4, 1.6, 0.0, 0.0], "HSE06": [7.2, 3.9, 11.5, 1.8, 0.0, 0.0], "PBEsol": [5.7, 2.7, 10.9, 1.5, 0.0, 0.0]}, "relaxation_volume_Å3": {"r²SCAN": 5.2, "HSE06": 5.2, "PBEsol": 4.7}, "relaxation_volume_with_the_Fermi_level_at_the_conduction_band_Å3": {"r²SCAN": 4.9, "HSE06": 4.8, "PBEsol": 4.5}}, "hop": {"largest_moves_between_its_ends": "H by (-1.5, 2.7, 0.0) Å", "barrier_eV": {"r²SCAN": 2.47, "HSE06": 2.53, "PBEsol": 2.29}, "migration_dipole_eV": {"r²SCAN": [4.7, 2.1, 4.5, 1.6, 0.0, 0.0], "HSE06": [5.0, 1.7, 4.5, 1.8, 0.0, 0.0], "PBEsol": [4.0, 0.9, 4.0, 1.5, 0.0, 0.0]}, "migration_volume_Å3": {"r²SCAN": 2.6, "HSE06": 2.6, "PBEsol": 2.2}, "slopes_of_the_barrier": {"meV_per_%_of_biaxial_strain": {"(0 0 1)": {"r²SCAN": -60, "HSE06": -58, "PBEsol": -40}}, "meV_per_%_of_strain_under_uniaxial_stress": {"[1 0 0]": {"r²SCAN": -39, "HSE06": -43, "PBEsol": -34}, "[1 1 0], [0 1 0]": {"r²SCAN": -16, "HSE06": -13, "PBEsol": -6}}}, "classical_rates_with_an_assumed_prefactor_of_1e13_per_s": {"at_400_°C": {"log10_of_hops_per_s": {"r²SCAN": -5.5, "HSE06": -6.0, "PBEsol": -4.1}, "factor_at_1_GPa_of_pressure": {"r²SCAN": 0.75, "HSE06": 0.76, "PBEsol": 0.79}, "range_of_the_methods_in_decades": 1.9}, "at_1000_°C": {"log10_of_hops_per_s": {"r²SCAN": 3.2, "HSE06": 3.0, "PBEsol": 3.9}, "factor_at_1_GPa_of_pressure": {"r²SCAN": 0.86, "HSE06": 0.86, "PBEsol": 0.88}, "range_of_the_methods_in_decades": 1.0}}}, "agreement_of_the_methods": "Each of the defect's volumes and slopes has 3 methods. Of the 8 that aren't close to zero, they agree on every sign, and their range is a median 15% of the largest size.", "series_in_r²SCAN": {"hydrostatic_pressure": {"volume_change_%": [-1.5, 0.0, 1.5], "pressure_GPa": [3.51, 0.0, -3.3], "lowest_form": {"mean_distance_from_H_to_its_4_nearest_Si_Å": [1.798, 1.807, 1.815]}, "saddle": {"mean_distance_from_H_to_its_1_nearest_Si_Å": [1.443, 1.443, 1.444]}, "barrier_eV": [2.523, 2.467, 2.411]}, "biaxial_strain_on_(0 0 1)": {"strain_%": [-2.0, -1.0, 0.0, 1.0, 2.0], "stress_GPa": [-13.58, -6.51, 0.0, 5.98, 11.45], "volume_change_per_unit_strain": 1.82, "lowest_form": {"mean_distance_from_H_to_its_4_nearest_Si_Å": [1.787, 1.797, 1.807, 1.817, 1.828]}, "saddle": {"mean_distance_from_H_to_its_1_nearest_Si_Å": [1.491, 1.455, 1.443, 1.444, 1.443]}, "barrier_eV": [2.559, 2.522, 2.467, 2.405, 2.338]}, "uniaxial_stress_along_[1 0 0]_unless_another_is_named": {"strain_%": [-1.0, 0.0, 1.0], "stress_GPa": [-5.12, 0.0, 4.86], "volume_change_per_unit_strain": 0.73, "lowest_form": {"mean_distance_from_H_to_its_4_nearest_Si_Å": [1.803, 1.807, 1.811]}, "saddle": {"direction": ["[1 1 0]", null, "[1 0 0]"], "mean_distance_from_H_to_its_1_nearest_Si_Å": [1.44, 1.443, 1.45]}, "barrier_eV": [2.483, 2.467, 2.445]}}, "run_times": ["r²SCAN relaxation and search for lower states of the perfect supercell, in the DFT code (160 atoms): 89 s on 8 vCPUs (AMD EPYC).", "r²SCAN relaxation and search for lower states, in the DFT code (161 atoms): 75 s on 8 vCPUs (AMD EPYC).", "r²SCAN relaxations and searches for lower states under strain of the perfect supercell, in the DFT code, 4 runs (160 atoms): 114 to 222 s each on 8 vCPUs (AMD EPYC).", "r²SCAN relaxations and searches for lower states under strain, in the DFT code (161 atoms): 446 s on 8 vCPUs (AMD EPYC).", "r²SCAN saddle search and search for lower states, in the DFT code (161 atoms): 343 s on 8 vCPUs (AMD EPYC).", "r²SCAN saddle searches and searches for lower states under strain, in the DFT code (161 atoms): 1,185 s on 8 vCPUs (AMD EPYC).", "HSE06 relaxation and search for lower states of the perfect supercell, in the DFT code (160 atoms): 21 s on one H100.", "HSE06 relaxation and search for lower states, in the DFT code (161 atoms): 24 s on one H100.", "HSE06 saddle search and search for lower states, in the DFT code (161 atoms): 25 s on one H100.", "PBEsol relaxation and search for lower states of the perfect supercell, in the DFT code (160 atoms): 37 s on 8 vCPUs (AMD EPYC).", "PBEsol relaxation and search for lower states, in the DFT code (161 atoms): 54 s on 8 vCPUs (AMD EPYC).", "PBEsol saddle search and search for lower states, in the DFT code (161 atoms): 72 s on 8 vCPUs (AMD EPYC)."]}